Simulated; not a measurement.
{"property": "segregation of a dopant, solute or vacancy to a planar fault", "host": "Ru", "host_structure": "hcp", "fault": "I1 stacking fault on (0 0 0 1)", "guest": "Y on a site of Ru", "series": ["Guests on sites of Ru at the I1 stacking fault on (0 0 0 1) in hcp Ru"], "definition": "A segregation energy is that of the cell with the guest at a site, less that with it at the reference, 10.7 Å from the fault's middle. A negative one means that the fault binds the guest.", "method": "r²SCAN, with plane waves and PAW, in a fixed periodic cell of 132 sites, in which the faults lie 23 Å apart and the guest 9.4 Å from its images. The learned potential PET-MAD, which knows no charge, relaxed 15 starts, with the guest or its neighbours pushed off each site. r²SCAN relaxed every atom, from each ideal site, keeping each start's symmetry. The plane waves faded out smoothly about a cutoff of 450 eV, with Gaussian smearing of 0.2 eV, and energies are taken to zero width. It was relaxed on 4×4×1 k-points, and its energy is on 7×7×2. The DFT code's search for lower electronic states ran on each final structure, on the coarser mesh, and included magnetic ones. PBEsol and RPBE repeated the main sites as single points on r²SCAN's structures, at 360 and 360 eV. The structures were scaled by 0.996 for PBEsol and 1.011 for RPBE, which brings the pure host to that functional's own volume. There is no spin–orbit coupling, and no vibration or temperature. Neighbours are listed out to 3.22 Å, or to 1.22 times the nearest one's distance if that is more.", "known_errors": "No segregation energy has been checked directly. The changes that they imply in an intrinsic fault's energy missed their check against four measured alloys of Cu and Ag, with 5 to 10% of solute: all fell, as measured, but the median error was 75% (8 mJ/m²), and the three of Cu fell too far. Wider or longer cells, or denser k-meshes, moved the energies of ten substitutional solutes in nonmagnetic elemental metals by 0.005 eV (5%) on average, and at most by 0.02. Larger cells weren't tried in compounds. A search with three times the starts and no symmetry changed one of 13 cases drawn at random, none of them an interstitial, by over 0.01 eV. That was Ni in TiN, by 0.06, which can leave its site in several directions. A metal's expansion is an estimate, corrected by the finer mesh's stress and a guessed stiffness, and can differ by 0.05 Å from its relaxed structure's.", "doubts": ["Some of these results are doubtful; see the notes after them."], "segregation_energy_on_the_site_nearest_the_fault's_middle_eV": {"r2SCAN": -0.661, "PBEsol": -0.616, "RPBE": -0.611}, "agreement": "The methods agree on the sign. They span 0.05, or 8% of their mean size.", "sites": [{"height_ang": 0.0, "segregation_energy_eV": {"r2SCAN": -0.661, "PBEsol": -0.616, "RPBE": -0.611}, "r2SCAN": {"without_the_guest": {"stacking": "cubic", "neighbours_ang": "6 Ru at 2.673, 6 Ru at 2.704", "bader_charge_e": -0.01}, "neighbours_ang": "4 Ru at 2.772, 2 Ru at 2.777, 4 Ru at 2.827, 2 Ru at 2.832", "move_off_the_site_ang": 0.0, "bader_charge_e": 1.5, "segregation_on_the_coarser_mesh_eV": -0.705}}, {"height_ang": -2.17, "segregation_energy_eV": {"r2SCAN": -0.396, "PBEsol": -0.364, "RPBE": -0.36}, "r2SCAN": {"without_the_guest": {"stacking": "hexagonal", "neighbours_ang": "3 Ru at 2.622, 3 Ru at 2.673, 6 Ru at 2.704", "bader_charge_e": 0.0}, "neighbours_ang": "3 Ru at 2.765, 5 Ru at 2.784, 4 Ru at 2.788", "move_off_the_site_ang": 0.1, "bader_charge_e": 1.48, "segregation_on_the_coarser_mesh_eV": -0.445}}, {"height_ang": -4.28, "segregation_energy_eV": {"r2SCAN": 0.076}, "r2SCAN": {"without_the_guest": {"stacking": "hexagonal", "neighbours_ang": "3 Ru at 2.622, 3 Ru at 2.643, 6 Ru at 2.704", "bader_charge_e": 0.01}, "neighbours_ang": "3 Ru at 2.730, 3 Ru at 2.756, 6 Ru at 2.780", "move_off_the_site_ang": 0.01, "bader_charge_e": 1.46, "segregation_on_the_coarser_mesh_eV": 0.046}}, {"height_ang": -8.55, "segregation_energy_eV": {"r2SCAN": -0.058}, "r2SCAN": {"without_the_guest": {"stacking": "hexagonal", "neighbours_ang": "3 Ru at 2.641, 3 Ru at 2.649, 6 Ru at 2.704", "bader_charge_e": 0.0}, "neighbours_ang": "6 Ru at 2.754, 6 Ru at 2.784", "move_off_the_site_ang": 0.01, "bader_charge_e": 1.47, "segregation_on_the_coarser_mesh_eV": -0.086}}, {"height_ang": -10.68, "role": "the reference", "stands_at_eV": 0.0, "r2SCAN": {"without_the_guest": {"stacking": "hexagonal", "neighbours_ang": "6 Ru at 2.640, 6 Ru at 2.704", "bader_charge_e": 0.0}, "neighbours_ang": "3 Ru at 2.746, 3 Ru at 2.755, 6 Ru at 2.782", "move_off_the_site_ang": 0.01, "bader_charge_e": 1.47}}], "change_in_the_fault's_energy_for_each_percent_of_those_sites_mJ_per_m2": {"about": "It's an estimate for dilute guests spread at random, with no segregation. One part sums the energies on the 5 atomic planes of Ru nearest the fault, and is uncertain by about 7.3, from the reference alone. The other is from the fault's own stress, as each per cent changes the lattice by +0.244%, taken as alike along all axes.", "r2SCAN": -29.5, "its_parts": {"from_the_sites": -32.9, "from_the_lattice": 3.4}}, "relaxation_volume_at_the_reference_from_the_cell's_pressure_r2SCAN_ang3": 9.9, "clean_fault_r2SCAN": {"energy_mJ_per_m2": 353, "expansion_along_the_normal_ang": 0.04, "volume_for_each_site_ang3": 13.52}, "perfect_crystal_r2SCAN": {"space_group": "P6_3/mmc (194)", "unstrained_cell_to_which_the_indices_refer": {"a_ang": 2.704, "b_ang": 2.704, "c_ang": 4.263, "alpha": 90.0, "beta": 90.0, "gamma": 120.0}, "bulk_modulus_at_fixed_shape_and_sites_GPa": 338}, "structures_r2SCAN": {"about": "The atoms are those nearest the guest, in Å from it, with z along the fault's normal.", "cell_ang": [[8.113, -4.684, 0.0], [0.0, 9.368, 0.0], [-1.352, 0.781, 23.483]], "at_a_height_of_0.0_ang": ["Y 0.000 0.000 0.000", "Ru 0.004 1.610 -2.257", "Ru 1.392 0.808 2.257", "Ru -1.392 -0.808 -2.257", "Ru -0.004 -1.610 2.257", "Ru -1.399 0.808 2.258", "Ru 1.399 -0.808 -2.258", "Ru 2.827 0.001 0.003", "Ru 1.412 -2.449 0.003", "Ru -2.827 -0.001 -0.003", "Ru -1.412 2.449 -0.003", "Ru 1.416 2.453 0.000", "Ru -1.416 -2.453 0.000", "Ru 2.680 -1.547 2.163", "Ru -2.680 1.547 -2.163", "Ru -0.003 3.101 2.163", "Ru 2.687 1.549 -2.163", "Ru -2.687 -1.549 2.163", "Ru 0.003 -3.101 -2.163", "Ru 0.006 -0.004 -4.291", "Ru -0.006 0.004 4.291", "Ru 1.346 -3.900 2.189", "Ru -1.346 3.900 -2.189", "Ru 1.355 3.900 -2.189", "Ru 2.701 3.123 2.189", "Ru -2.701 -3.123 -2.189", "Ru -1.355 -3.900 2.189", "Ru 2.708 -3.123 -2.188", "Ru 4.058 -0.784 -2.188", "Ru -4.059 0.784 2.188"], "at_the_reference": ["Y 0.000 0.000 0.000", "Ru -1.396 0.806 2.221", "Ru 1.405 0.807 2.218", "Ru 0.003 -1.620 2.218", "Ru 1.392 0.812 -2.234", "Ru -0.007 -1.611 -2.234", "Ru -1.400 0.809 -2.233", "Ru 2.781 -0.001 -0.009", "Ru 1.391 -2.408 -0.009", "Ru 1.388 2.412 -0.009", "Ru -1.395 -2.408 -0.009", "Ru -2.783 -0.001 -0.011", "Ru -1.390 2.411 -0.011", "Ru -2.686 -1.556 2.119", "Ru 0.004 3.104 2.119", "Ru 2.696 -1.556 2.120", "Ru 2.686 -1.551 -2.138", "Ru -2.694 -1.551 -2.137", "Ru -0.003 3.109 -2.137", "Ru 0.004 -0.002 4.262", "Ru -0.010 0.006 -4.270", "Ru -4.055 0.784 2.142", "Ru -2.707 3.120 2.142", "Ru 1.353 -3.913 2.142", "Ru 4.056 0.789 -2.159", "Ru 1.345 -3.907 -2.159", "Ru -2.716 3.127 -2.160", "Ru 4.054 2.342 -0.009", "Ru -0.001 -4.682 -0.009", "Ru 4.056 -2.342 -0.009"]}, "notes_on_the_results": {"doubts": ["The two farthest sites differ by 0.058 eV, or 9% of the largest energy near the fault, so the reference is that uncertain."]}, "run_times": ["r²SCAN relaxation of the perfect crystal, in the DFT code (2 atoms): 19 s on 8 vCPUs (AMD EPYC).", "r²SCAN relaxation of a fault, with single points of it and of the perfect crystal, in the DFT code (11 atoms): 214 s on 16 vCPUs (AMD EPYC).", "a search of a guest's sites and forms on the learned potential PET-MAD (132 atoms): 70 s on 16 vCPUs (AMD EPYC).", "r²SCAN runs of the wide cell without a guest, in the DFT code, 2 runs (132 atoms): 150 to 324 s each on 16 vCPUs (AMD EPYC).", "r²SCAN relaxation and single point of a guest at one site, in the DFT code, 5 runs (132 atoms): 1,765 to 3,135 s each on 16 vCPUs (AMD EPYC).", "PBEsol search for the perfect crystal's volume, in the DFT code (2 atoms): 7 s on 8 vCPUs (AMD EPYC).", "PBEsol single points on r²SCAN's structures, in the DFT code, 3 runs (132 atoms): 496 to 1,513 s each on 16 vCPUs (AMD EPYC).", "RPBE search for the perfect crystal's volume, in the DFT code (2 atoms): 9 s on 8 vCPUs (AMD EPYC).", "RPBE single points on r²SCAN's structures, in the DFT code, 3 runs (132 atoms): 608 to 1,252 s each on 16 vCPUs (AMD EPYC)."]}